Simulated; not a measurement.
{"formula": "Co2Ni2Pt", "space_group": "C2/m", "property": "band gap", "method": {"name": "HSE06, without phonons or spin–orbit coupling", "program": "dft", "known_error": "In our tests HSE06 closed several narrow gaps, of up to 0.3 eV, and an optical one of 0.75 eV. A zero can also be false where the real crystal has a lower symmetry."}, "notes": ["The remaining notes are on the crystal's structure and ground state.", "r²SCAN puts the magnetic metals Cr, Fe and Co too low in energy beside many of their compounds, so one that has been made can seem unstable, most of all where that element is among its competing phases.", "r²SCAN can give a metal moments that are too large, or that the real one lacks, and can choose the wrong order."], "values": {"band_gap_eV": 0.0}, "structure": {"cell": {"a": 7.899, "b": 3.645, "c": 5.587, "beta": 133.14}, "sites": [["Co", "4i", 0.1934, 0, 0.596], ["Ni", "4i", 0.4039, 0, 0.2096], ["Pt", "2a", 0, 0, 0]], "relaxed_in": "r²SCAN", "starting_structure": "a calculated one from the Alexandria database"}, "ground_state": {"method": "r²SCAN", "program": "dft", "energy_above_hull_meV_per_atom": 37, "band_gap_eV": 0.0, "band_gap_with_spin_orbit_eV": 0.0, "magnetic_order": "ferromagnetic"}, "notes_on_the_results": {"notes": ["Neither spin has a gap at the Fermi level in HSE06."]}, "run_times": {"this_property": ["HSE06 single point with band energies (5 atoms, 300 k-points, bands at 14 k-points, spin-polarised): 60 s on 16 vCPUs (AMD EPYC).", "HSE06 single point (5 atoms, 300 k-points, spin-polarised): 46 s on 16 vCPUs (AMD EPYC).", "Together these used 28 vCPU-minutes."]}}